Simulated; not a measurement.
{"formula": "MgGeAs2", "space_group": "I-42d", "property": "vacancy", "of": {"defect": "Mg vacancy", "charge": 0}, "method": {"name": "r²SCAN supercell, relaxed in a fixed cell", "program": "dft", "known_error": "In 25 pure metals the vacancy's energy was 0.3 eV from the measured one on average and up to 1.1 eV off, and five vacancies other than O's in compounds with a gap were 0.2 to 1.1 eV too low; no alloy or metallic compound was checked, and of magnetic compounds only two oxides, whose O vacancies were 0.3 and 0.9 eV too high."}, "notes": ["It is in a supercell of 64 atoms that repeats every 11.9 Å.", "In the compound the chemical potential of Mg is at most its element's, and wherever it is lower, the vacancy costs less by as much.", "This functional tends to spread holes that may really be localised, with a distortion and a deep level, and no starting structure was made to localise a single one.", "Only the neutral defect was calculated, though in a crystal with a gap a charged one may cost less.", "The remaining notes are on the crystal's structure and ground state.", "The gap in r²SCAN is typically 20 to 30% too narrow, by our tests."], "structure": {"cell": {"a": 5.962, "c": 11.097}, "sites": [["Mg", "4a", 0, 0, 0], ["Ge", "4b", 0, 0, 0.5], ["As", "8d", 0.2752, 0.25, 0.125]], "relaxed_in": "r²SCAN", "starting_structure": "a calculated one from the Materials Project"}, "values": {"formation_energy_with_its_atom_put_in_its_element_eV": 3.47, "the_same_with_no_atom_moved_eV": 3.97, "element_as": "hcp Mg (space group P6_3/mmc)", "change_of_net_moment_muB": null}, "ground_state": {"method": "r²SCAN", "program": "dft", "energy_above_hull_meV_per_atom": 8, "magnetic_order": "none"}, "notes_on_the_results": {"notes": ["Relaxing moves the nearest atoms: 4 As by 0.25 Å inwards.", "It has no moment. A state with 1.8 μB lies 0.07 eV lower in this cell. It was set aside, since it lies higher once each has its estimated correction for band filling. That estimate is rough for such a vacancy, so its moment is unsure. The crystal's gap in r²SCAN is 1.22 eV, and the vacancy leaves 2.0 holes in the valence band or near it. Electrons or holes crowd the band of so small a cell, and an estimate of that, 0.08 eV, has been taken off the energy.", "A learned potential (PET-OMat) gave DFT its first guess, and found no other low minimum by pushing the atoms around this vacancy. Two further starting structures for DFT had a new bond between two of the vacancy's anions. Those gave no clearly lower form."]}, "run_times": {"this_property": ["The learned potential PET-OMat, relaxations of a supercell with a vacancy (63 atoms, 1 defect position): 34 s on 16 vCPUs (AMD EPYC).", "r²SCAN relaxation in a fixed cell, 7 runs (9 k-points): from 35 s (64 atoms, 4 steps) to 2.1 min (63 atoms, spin-polarised, 4 steps) on 16 vCPUs (AMD EPYC), summing to 9.5 min.", "r²SCAN single point, 8 runs (63 atoms): from 20 s (9 k-points) to 1.9 min (9 k-points, spin-polarised) on 16 vCPUs (AMD EPYC), summing to 8.8 min.", "r²SCAN single point, 2 runs (8 atoms): 4 s (72 k-points) and 28 s (128 k-points) on 4 vCPUs (AMD EPYC).", "Together these used 5.1 vCPU-hours.", "Its runs, timed or not, include those on the perfect crystal, but not any shared ones behind its element's energy."]}}